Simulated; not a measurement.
{"formula": "C6H8BrN", "space_group": "Pnma", "property": "orbital make-up of the electronic states", "method": {"name": "r²SCAN+rVV10, with Löwdin's projections of the states", "program": "our DFT code", "known_error": "In our tests on 61 crystals, our DFT code and VASP agreed within 0.05 eV on a centre and 1 point on a share nine times in ten, but another choice of orbitals often changes a share by 10 to 60% of itself, and typically moves a centre by 0.1 eV, or by 0.3 for an early metal's d and 0.7 for a metal's p."}, "notes": ["Our DFT code projects the states on free atoms' orbitals, made orthogonal by Löwdin's method, and our own script averages over energy, so counts and shares are approximate.", "A shell's centre is the mean energy of the middle 80% of its filled states, over all its element's atoms, and its marks are the means around their 10% and 90% points. Its count includes its share of the bonds, so a formally empty shell has one too.", "Energies are from the valence-band top, and states are counted down to −12 eV. A shell may have gaps between its marks, so its centre is a mean and needn't be a level. Weight in a distant band can pull a mark far out, and the centre too.", "The shares of the highest filled and the lowest empty state are means over any states that are degenerate with them. Those within 0.3 eV can differ, since a flatter band nearby can outweigh that state.", "The rest of the states lies in shells that aren't named, such as most elements' outer s, or in no orbital, as between the atoms.", "These states are calculated without spin–orbit coupling, which would split Br 4p.", "The remaining notes are on the crystal's structure and ground state.", "In a crystal of molecules, the gap in r²SCAN+rVV10 was typically 35 to 45% narrower than by G₀W₀ in our tests."], "caution": "Some of these results are doubtful; see the notes after them.", "values": {"filled_shells": {"C 2p": {"electrons_per_atom": 2.8, "centre_eV": -5.03, "lower_mark_eV": -9.5, "upper_mark_eV": -1.7}, "H 1s": {"electrons_per_atom": 0.7, "centre_eV": -5.7, "lower_mark_eV": -10.1, "upper_mark_eV": -3.2}, "N 2p": {"electrons_per_atom": 3.3, "centre_eV": -6.69, "lower_mark_eV": -10.6, "upper_mark_eV": -2.6}, "Br 4p": {"electrons_per_atom": 5.7, "centre_eV": -0.16, "lower_mark_eV": -0.5, "upper_mark_eV": 0.0}}, "shares_within_0.3_eV_of_the_valence_band_top_percent": {"Br 4p": 93, "C 2p": 4, "N 2p": 1, "H 1s": 1, "the rest": 1}, "shares_within_0.3_eV_of_the_conduction_band_bottom_percent": {"C 2p": 73, "N 2p": 22, "Br 4p": 1, "H 1s": 1, "the rest": 4}, "shares_of_the_highest_filled_state_percent": {"Br 4p": 88, "C 2p": 9, "N 2p": 2, "the rest": 1}, "shares_of_the_lowest_empty_state_percent": {"C 2p": 78, "N 2p": 17, "Br 4p": 1, "H 1s": 1, "the rest": 4}}, "structure": {"cell": {"a": 12.748, "b": 6.211, "c": 8.278}, "sites": [["C", "4c", 0.0213, 0.25, 0.0124], ["C", "4c", 0.0737, 0.25, 0.7356], ["C", "4c", 0.1002, 0.25, 0.8989], ["C", "4c", 0.3933, 0.25, 0.6925], ["C", "4c", 0.4358, 0.25, 0.986], ["C", "4c", 0.469, 0.25, 0.8133], ["H", "4c", 0.0358, 0.25, 0.1414], ["H", "4c", 0.1344, 0.25, 0.6434], ["H", "4c", 0.1808, 0.25, 0.94], ["H", "4c", 0.3101, 0.25, 0.7168], ["H", "4c", 0.3599, 0.25, 0.4514], ["H", "4c", 0.5038, 0.25, 0.066], ["H", "8d", 0.1129, 0.6091, 0.5113], ["N", "4c", 0.4211, 0.25, 0.537], ["Br", "4c", 0.222, 0.25, 0.3115]], "relaxed_in": "r²SCAN+rVV10", "starting_structure": "a measured one from the Crystallography Open Database"}, "ground_state": {"method": "r²SCAN+rVV10", "program": "our DFT code", "energy_above_hull_meV_per_atom": 161, "magnetic_order": "none"}, "notes_on_the_results": {"notes": ["What a shell has below the lowest energy that is counted, as in the 2s bands of N, O and F, is left out, so its count can be short. That limit may run through a band here, so the marks and centres of H 1s and N 2p may depend on it.", "The remaining notes are on the crystal's structure and ground state.", "Its volume ends 7% smaller than in the measured structure from which it began. The calculation leaves out thermal and zero-point expansion."]}, "run_times": {"this_property": ["Our DFT code, r²SCAN+rVV10 single point with density of states (64 atoms, 36 k-points, 315-point k-mesh for the density of states): 71 s on 16 vCPUs (Intel Xeon)."]}}